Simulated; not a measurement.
{"formula": "Au3SnSb2", "space_group": "I4/mmm", "property": "plasma frequency and Fermi velocity", "method": {"name": "r²SCAN", "program": "The DFT code and BoltzTraP2 26.3.1", "known_error": "In our tests on 28 metals, its plasma frequencies missed the measured ones by 13% in the median and were mostly too high, most of all in the magnets Fe and FeSn, at 1.7 and 2.6 times the measured."}, "notes": ["BoltzTraP2 interpolated the bands from 918 irreducible k-points. The sums over the Fermi surface are at 300 K, without spin–orbit coupling. The plasma frequency is Drude's, unscreened. All electrons are taken to have one mean free path λ, which isn't calculated. Correlations that make electrons heavier are left out."], "values": {"plasma_frequency_eV": 7.78, "rms_fermi_velocity_1e5_m_per_s": 12.4, "resistivity_times_mean_free_path_1e-16_ohm_m2": 10.7, "lowest_plasma_frequency_eV": 3.62, "highest_plasma_frequency_eV": 9.17, "resistivity_times_mean_free_path_along_best_axis_1e-16_ohm_m2": 7.84, "resistivity_times_mean_free_path_along_worst_axis_1e-16_ohm_m2": 37.7}, "structure": {"cell": {"a": 4.01, "c": 17.399}, "sites": [["Au", "2a", 0, 0, 0], ["Au", "4e", 0, 0, 0.3307], ["Sn", "2b", 0, 0, 0.5], ["Sb", "4e", 0, 0, 0.1577]], "relaxed_in": "r²SCAN", "starting_structure": "a calculated one from the Alexandria database"}, "ground_state": {"method": "r²SCAN", "program": "dft", "energy_above_hull_meV_per_atom": 18, "magnetic_order": "none"}, "notes_on_the_results": {"notes": ["The plasma frequency is 9.17 eV in the ab plane and 3.62 along c, with a root mean square of 7.78. On their own k-mesh, these sums have 0.35 states per eV and atom at the Fermi level.", "The resistivity times λ is 7.84 × 10⁻¹⁶ Ω m² in the ab plane and 37.7 along c, with a harmonic mean of 10.7."]}, "run_times": {"this_property": ["r²SCAN single point with band energies, 2 runs (6 atoms, 400 k-points): 14 s (bands at 60 k-points) and 23 s (bands at 157 k-points) on 4 vCPUs (AMD EPYC).", "r²SCAN single point with band energies, 5 runs (6 atoms, 400 k-points): from 12 s to 14 s (both of those: bands at 320 k-points) on 16 vCPUs, summing to 67 s.", "BoltzTraP2, band interpolation and Boltzmann transport, 4 runs (6 atoms, 8 bands): from 15 s (157 irreducible k-points) to 20 s (918 irreducible k-points) on 4 vCPUs (Intel Xeon), summing to 70 s.", "Together these used 25 vCPU-minutes."]}}